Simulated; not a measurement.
{"formula": "Y5Mg3", "space_group": "P4/mmm", "property": "altermagnetism and spin splitting", "method": {"name": "r²SCAN", "program": "dft", "known_error": "Its classing of a given order agreed with a second analysis for all 137 antiferromagnets in our tests, so it is as sure as the calculated order and structure."}, "notes": ["The remaining notes are on the crystal's structure and ground state.", "r²SCAN can give a metal moments that are too large, or that the real one lacks, and can choose the wrong order."], "caution": "The crystal's structure or ground state is in some doubt; see the notes after the results.", "values": {"is_altermagnet": false, "largest_spin_moment_within_a_sphere_μB": 0.29}, "structure": {"cell": {"a": 3.776, "c": 16.499}, "sites": [["Y", "1a", 0, 0, 0], ["Y", "2g", 0, 0, 0.2373], ["Y", "2h", 0.5, 0.5, 0.3816], ["Mg", "1b", 0, 0, 0.5], ["Mg", "2h", 0.5, 0.5, 0.1171]], "relaxed_in": "r²SCAN", "starting_structure": "a calculated one from the Alexandria database"}, "ground_state": {"method": "r²SCAN", "program": "dft", "energy_above_hull_meV_per_atom": 9, "magnetic_order": "antiferromagnetic", "kind_of_order_is_decided_in_this_method": false}, "notes_on_the_results": {"notes": ["In the calculated order, spins are parallel out to 3.78 Å, and opposed in all of the Y3–Y3 pairs at 3.91 Å and in none of the Y2–Y2 pairs at 5.34 Å. An element's sites are numbered as they come in the structure. The real crystal's pattern can be another.", "It isn't an altermagnet, since a translation takes one spin's atoms to the other's, which makes the two spins' bands the same at every k-point. None of the orders that were searched is one.", "The remaining notes are on the crystal's structure and ground state.", "The magnetic order is undecided, since the lowest states are too close to rank with confidence."]}}